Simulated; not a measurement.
{"formula": "RbTlUBr6", "space_group": "P-31c", "property": "electric field gradients and quadrupole couplings", "method": {"name": "r²SCAN+U (U = 1 eV on uranium)", "program": "dft", "known_error": "In our tests on 74 crystals, none a known magnet or with a U, 83 quadrupole couplings lay typically 10% from the measured ones, but small ones can be far off, and in four salts with nearly degenerate d orbitals Fe's Mössbauer splittings were mostly 1.6 to 3 times too large."}, "notes": ["The gradients are for atoms at rest. Vzz is the tensor's principal value of largest size. A coupling is the size of eQVzz/h, for the isotope's tabulated quadrupole moment Q (Stone, IAEA, INDC(NDS)-0833, 2021).", "Spin–orbit coupling is left out, which can move the gradients at and beside Tl and U. In our tests it moved some heavy elements' by next to nothing, and Bi's in Bi₂Se₃ by over half.", "We haven't compared a gradient at Tl with measurement, so the known error doesn't cover it.", "The gradients are those of the magnetic state, whose order, uneven filling of the orbitals or slight distortion can give a site a gradient or an asymmetry that the structure's symmetry forbids. Where it makes a site's atoms differ, the largest is given. An NQR line leaves out the hyperfine field of that order, which would split it.", "The remaining notes are on the crystal's structure and ground state.", "The ground state's moments on uranium are the spins alone, without the orbital moments that spin–orbit coupling brings. The real moments on uranium, and their order, may be quite different, or they may vanish.", "In our tests on UO₂, CeO₂ and CeF₃, the gap in r²SCAN+U was about 1 to 3 eV too narrow (against the measured gaps in Chen and Kaltsoyannis, J. Phys. Chem. C 126, 11426, 2022; Lukens et al., Chemical Science, 2023; and Itoh et al., Journal of Luminescence, 2009).", "With spin–orbit coupling a gap in r²SCAN+U is usually too narrow, so it needn't be nearer the real one than the gap without.", "r²SCAN+U can choose the wrong magnetic order, or give one to a crystal that really has none."], "caution": "The crystal's structure or ground state is in some doubt; see the notes after the results.", "structure": {"cell": {"a": 8.11, "c": 13.522}, "sites": [["Rb", "2b", 0, 0, 0], ["Tl", "2c", "1/3", "2/3", 0.25], ["U", "2d", "2/3", "1/3", 0.25], ["Br", "12i", 0.0484, 0.3905, 0.6299]], "relaxed_in": "r²SCAN+U (U = 1 eV on uranium)", "starting_structure": "a calculated one from the Alexandria database"}, "values": {"sites": {"Rb": {"Vzz_1e21_V_per_m2": 1.09, "asymmetry": 0.0, "isotope": "87Rb", "quadrupole_coupling_size_MHz": 3.51, "highest_NQR_line_MHz": 1.75}, "Tl": {"Vzz_1e21_V_per_m2": 4.38, "asymmetry": 0.0}, "U": {"Vzz_1e21_V_per_m2": null}, "Br": {"Vzz_1e21_V_per_m2": 8.83, "asymmetry": 0.76, "Vzz_axis": "towards a neighbouring U", "isotope": "79Br", "quadrupole_coupling_size_MHz": 65.9, "highest_NQR_line_MHz": 36.0}}}, "ground_state": {"method": "r²SCAN+U", "program": "dft", "energy_above_hull_meV_per_atom": 29, "magnetic_order": "ferromagnetic", "kind_of_order_is_decided_in_this_method": false}, "notes_on_the_results": {"notes": ["In 10²¹ V/m², Vzz comes out as +8.06 (asymmetry 0.00) at U. That isn't given as a value, since the f shell may be partly filled, and this calculation can't be relied on for which of its orbitals are filled.", "By Löwdin's projections, Br's p orbital along the axis of Vzz holds 1.72 electrons, and the two across it 1.83 each on average. These counts move charge from anions to cations, so they compare only between sites with like neighbours, and to about 0.03 electron. In our tests an imbalance of under 0.2 electron followed the gradient poorly.", "The remaining notes are on the crystal's structure and ground state.", "The magnetic order is undecided, since the lowest states are too close to rank with confidence. The spins lie 8.1 Å or more apart and hardly couple, so they would be paramagnetic at all but the lowest temperatures.", "The electrons with a U may settle in several states, and this is the lowest that a search found in this cell."]}, "run_times": {"this_property": ["r²SCAN+U single point with electric field gradients (18 atoms, 75 k-points, spin-polarised): 36 s on 16 vCPUs (Intel Xeon).", "r²SCAN+U single point (18 atoms, 75 k-points, spin-polarised): 44 s on 16 vCPUs (Intel Xeon).", "Together these used 21 vCPU-minutes."]}}